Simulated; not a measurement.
{"formula": "InIrSe3", "space_group": "C2/m", "property": "relaxed structure and formation energy", "method": {"name": "r²SCAN+rVV10", "program": "dft"}, "notes": ["A learned potential took the relaxation's first steps, and DFT finished it. No distortion of lower symmetry was looked for, except any that an order of spins or orbitals brings, so the crystal may be unstable against one.", "The values with spin–orbit coupling rest on a further run, with no atom moved. All the others leave it out.", "The hull is built from a list of measured and predicted phases of these elements, in the same method. Most of those were relaxed by a learned potential and then loosely by DFT, which in a few left the potential's cell as it was.", "In our tests the cohesive energies of 22 transition metals missed by 0.4 eV per atom on average, and a compound carries its elements' errors in proportion.", "A label such as In1 counts that element's sites, in the structure's order.", "The formation energy is relative to fcc In, fcc Ir and trigonal Se.", "Our list of phases has no other structure of this formula, so none was compared."], "caution": "Some of these results are doubtful; see the notes after them.", "structure": {"cell": {"a": 6.665, "b": 11.202, "c": 6.831, "beta": 110.91}, "sites": [["In", "2a", 0, 0, 0], ["In", "2d", 0, 0.5, 0.5], ["Ir", "4g", 0, 0.3363, 0], ["Se", "4i", 0.2924, 0, 0.7803], ["Se", "8j", 0.2378, 0.3239, 0.7879]], "relaxed_in": "r²SCAN+rVV10", "before_relaxation": {"source": "a calculated one from the Alexandria database", "space_group": "C2/m", "cell": {"a": 6.779, "b": 11.369, "c": 7.047, "beta": 110.99}, "sites": [["In", "2a", 0, 0, 0], ["In", "2d", 0, 0.5, 0.5], ["Ir", "4g", 0, 0.3364, 0], ["Se", "4i", 0.2976, 0, 0.7866], ["Se", "8j", 0.2379, 0.3235, 0.7962]]}}, "values": {"formation_energy_eV_per_atom": -0.466, "energy_above_hull_meV_per_atom": 58, "cohesive_energy_eV_per_atom": 4.14, "band_gap_eV": 0.35, "gap_is_direct": false, "least_direct_gap_eV": 0.42, "density_g_per_cm3": 7.58, "volume_Å3_per_atom": 23.82, "magnetic_order": "none", "formation_energy_with_spin_orbit_eV_per_atom": -0.465, "band_gap_with_spin_orbit_eV": 0.35, "least_direct_gap_with_spin_orbit_eV": 0.41, "dimensions_of_bonding": 3, "is_polar": false, "nearest_neighbours_Å": {"Ir–Se": 2.46, "In–Se": 2.69}, "neighbours": {"In1": "6 Se (4 at 2.69 and 2 at 2.85 Å) [InSe₆ octahedron, angles 81 to 99°]", "In2": "6 Se (2 at 2.73 and 4 at 2.84 Å) [InSe₆ octahedron, angles 79 to 101°]", "Ir": "6 Se (2 at 2.46, 2 at 2.50 and 2 at 2.56 Å) [IrSe₆ octahedron, angles 81 to 95°]", "Se1": "2 Ir at 2.46 Å (96° apart) and 2 In at 2.73 and 2.85 Å", "Se2": "2 Ir at 2.50 and 2.56 Å and 2 In at 2.69 and 2.84 Å"}, "shortest_distances_of_other_pairs_Å": {"Ir–Ir": 3.67, "In–Ir": 3.77, "In–In": 3.83}, "lowest_mixture_of_other_formulas": [{"formula": "In2Se3", "space_group": "I4_1/amd", "share_of_atoms": 0.5, "formation_energy_eV_per_atom": -0.674, "structure_is_by_analogy": true}, {"formula": "IrSe2", "space_group": "Pnma", "share_of_atoms": 0.45, "formation_energy_eV_per_atom": -0.414, "structure_is_from": "the Materials Project"}, {"formula": "Ir", "share_of_atoms": 0.05}], "energy_above_that_mixture_meV_per_atom": 58}, "notes_on_the_results": {"notes": ["With a gap as narrow as this crystal's, r²SCAN+rVV10 can put the wrong valley lowest, as it does in Ge.", "Through its 6 Se, In1 shares edges with 2 In and 6 Ir, and corners with 2 In (In–Se–In 169°). Through its 6 Se, In2 shares edges with 2 In and 4 Ir, and corners with 2 In (In–Se–In 169°) and 4 Ir. Through its 6 Se, Ir shares edges with 5 In and 3 Ir, and corners with 2 In.", "No moments survive from a start with parallel spins.", "The band gap is indirect, from a point near k = (0.35, 1, −0.4) to a point near k = (0.56, 0, −0.37). At their nearest, the two edges' k-points lie 0.21 Å⁻¹ apart. The least direct gap lies at a point near k = (0.57, 0, −0.47). Here k is in the reciprocal axes of the conventional cell.", "Spin–orbit coupling changes the gap by at most a third, and on average narrows the direct gaps by under a third of the least one, so the bands are taken not to be inverted by it.", "In r²SCAN+rVV10, a gap as narrow as this crystal's is often half the real one, or less."], "on_the_method": {"known_error": "On compounds with a large volume per atom in our tests, it missed measured formation enthalpies by 0.06 eV per atom and volumes by 1.7% on average. Its competing phases and elements may have used any of our builds. Put on one zero, their energies agreed within 0.13 meV per atom in nine of ten, but about one magnetic run in fifty ended in another state."}}, "run_times": {"relaxation_and_ground_state": ["The learned potential PET-MAD, first guess at the structure, which DFT may not use (10 atoms): 17 s on 4 vCPUs (AMD EPYC).", "r²SCAN+rVV10 single point, 2 runs (10 atoms): 7 s (60 k-points) and 14 s (32 k-points, spin-polarised) on 4 vCPUs (AMD EPYC).", "r²SCAN+rVV10 single point, 2 runs (10 atoms): 9 s (192 k-points) and 10 s (180 k-points) on 16 vCPUs (AMD EPYC).", "r²SCAN+rVV10 relaxation (10 atoms, 84 k-points, 6 steps): 15 s on 16 vCPUs (AMD EPYC).", "r²SCAN+rVV10 single point with band energies, 3 runs (10 atoms, 100 k-points): from 7 s (bands at 40 k-points) to 16 s (bands at 152 k-points) on 16 vCPUs (AMD EPYC), summing to 31 s.", "r²SCAN+rVV10+SOC single point with band energies, 2 runs (10 atoms, 60 k-points): 16 s (bands at 12 k-points) and 26 s (with a search for the band edges over many further k-points) on 16 vCPUs (AMD EPYC).", "Together these used 31 vCPU-minutes."]}}